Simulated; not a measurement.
{"series": "Monolayers with Mo on the site of a cation", "what_changes": "the host", "about": "These values are gathered from the members' own records, and the series may have further members that aren't given here. A pair of members is compared in the methods that have both. The methods disagree on it if two put it in opposite orders, each by more than any stated margin, and it's otherwise too close to tell if one is within that margin. Signs are counted likewise. A percentage is null where the mean size is within the margin. Agreement between methods doesn't show that they're right.", "quantities": [{"quantity": "the neutral defect's formation energy, with every element from its own phase, in eV", "methods_and_checks": ["Plane-wave DFT, of single defects or pairs in free-standing monolayers, in cells of 72 to 252 sites at Γ, with no spin–orbit coupling. Each charge's lowest shape and spin was searched for, and charged cells are corrected to a lone defect. HSE06, r²SCAN+rVV10 and rev-vdW-DF2 are relaxed on their own lattices. The screened hybrid, whose exact exchange follows the sheet's screening, is a single point on HSE06's structure. X_Y is X on a site of Y, v a vacancy, ad an adatom and i an interstitial. The levels missed their lab check, by about 15% of the gap against 12 that were measured on substrates, and ordered those no better than chance. HSE06's type of doping was right in 24 of 26 cases. No formation energy was checked against a measurement."], "members": [{"member": "Mo_W in WS₂", "HSE06": -0.2, "r²SCAN+rVV10": -0.25, "rev-vdW-DF2": -0.21}, {"member": "Mo_W in WSe₂", "HSE06": -0.38, "r²SCAN+rVV10": -0.44, "rev-vdW-DF2": -0.38}, {"member": "Mo_B in h-BN", "note": "The defect bends or strains the whole cell, so its energies depend on the cell's size, and a substrate would change them.", "HSE06": 6.6, "r²SCAN+rVV10": 6.75, "rev-vdW-DF2": 7.02}, {"member": "Mo_In in InSe", "HSE06": 2.7, "r²SCAN+rVV10": 2.92, "rev-vdW-DF2": 3.06}, {"member": "Mo_Hf in HfS₂", "HSE06": 4.01, "r²SCAN+rVV10": 4.07, "rev-vdW-DF2": 3.94}, {"member": "Mo_Zr in ZrS₂", "HSE06": 4.03, "r²SCAN+rVV10": 4.11, "rev-vdW-DF2": 3.95}, {"member": "Mo_Hf in HfSe₂", "note": "A carrier spreads over the cell, so this value depends on the cell's size. In r²SCAN+rVV10 it moves by +0.10 eV from Γ to the zone's boundary. At the charge 0, r²SCAN+rVV10 has another shape or spin than HSE06, and rev-vdW-DF2 starts from that.", "HSE06": 3.78, "r²SCAN+rVV10": 3.71, "rev-vdW-DF2": 3.52}, {"member": "Mo_Zr in ZrSe₂", "HSE06": 3.82, "r²SCAN+rVV10": 3.89, "rev-vdW-DF2": 3.64}, {"member": "Mo_Pt in PtSe₂", "note": "Its reservoir is a metal that HSE06 suits poorly.", "HSE06": 0.81, "r²SCAN+rVV10": 0.62, "rev-vdW-DF2": 0.94}, {"member": "Mo_Pt in PtS₂", "note": "Its reservoir is a metal that HSE06 suits poorly.", "HSE06": 0.37, "r²SCAN+rVV10": 0.21, "rev-vdW-DF2": 0.51}, {"member": "Mo_Sn in SnS₂", "HSE06": 0.0, "r²SCAN+rVV10": 0.16, "rev-vdW-DF2": 0.15}, {"member": "Mo_Sn in SnSe₂", "HSE06": 0.22, "r²SCAN+rVV10": 0.36, "rev-vdW-DF2": 0.26}, {"member": "Mo_Pd in PdSe₂", "note": "Its reservoir is a metal that HSE06 suits poorly.", "HSE06": 1.95, "r²SCAN+rVV10": 1.9, "rev-vdW-DF2": 2.51}, {"member": "Mo_Ga in GaSe", "HSE06": 2.9, "r²SCAN+rVV10": 3.06, "rev-vdW-DF2": 3.29}, {"member": "Mo_Ga in GaS", "HSE06": 2.77, "r²SCAN+rVV10": 2.95, "rev-vdW-DF2": 3.13}, {"member": "Mo_Si in MoSi₂N₄", "HSE06": 4.53, "r²SCAN+rVV10": 4.57, "rev-vdW-DF2": 4.57}, {"member": "Mo_W in WSi₂N₄", "HSE06": 0.02, "r²SCAN+rVV10": 0.0, "rev-vdW-DF2": 0.02}, {"member": "Mo_W in WSSe", "HSE06": -0.3, "r²SCAN+rVV10": -0.35, "rev-vdW-DF2": -0.3}, {"member": "Mo_W in WTe₂", "HSE06": -0.62, "r²SCAN+rVV10": -0.68, "rev-vdW-DF2": -0.6}, {"member": "Mo_Pd in PdS₂", "note": "Its reservoir is a metal that HSE06 suits poorly. At the charge 0, r²SCAN+rVV10 has another shape or spin than HSE06, and rev-vdW-DF2 starts from that.", "HSE06": 1.76, "r²SCAN+rVV10": 1.58, "rev-vdW-DF2": 1.5}, {"member": "Mo_Zr in ZrNCl", "HSE06": 4.81, "r²SCAN+rVV10": 4.89, "rev-vdW-DF2": 4.87}, {"member": "Mo_Ti in TiS₃", "HSE06": 2.56, "r²SCAN+rVV10": 2.49, "rev-vdW-DF2": 2.17}], "agreement": {"margin": 0.1, "all methods": {"on_each_member's_sign": {"agree": 20, "disagree": 0, "too_close_to_tell": 2}, "on_each_pair's_order": {"agree": 222, "disagree": 2, "too_close_to_tell": 7}}, "r²SCAN+rVV10 against HSE06": {"on_each_member's_sign": {"agree": 20, "disagree": 0, "too_close_to_tell": 2}, "on_each_pair's_order": {"agree": 223, "disagree": 1, "too_close_to_tell": 7}, "mean_difference": 0.0173, "mean_absolute_difference_as_percent_of_the_mean_size": 4.7, "mean_absolute_difference_in_changes_between_members_as_percent_of_their_mean_size": 5.9}, "rev-vdW-DF2 against HSE06": {"on_each_member's_sign": {"agree": 20, "disagree": 0, "too_close_to_tell": 2}, "on_each_pair's_order": {"agree": 224, "disagree": 1, "too_close_to_tell": 6}, "mean_difference": 0.0645, "mean_absolute_difference_as_percent_of_the_mean_size": 8.0, "mean_absolute_difference_in_changes_between_members_as_percent_of_their_mean_size": 11.4}}}, {"quantity": "the (+1/0) level, in eV above the middle of each method's own gap", "methods_and_checks": ["Plane-wave DFT, of single defects or pairs in free-standing monolayers, in cells of 72 to 252 sites at Γ, with no spin–orbit coupling. Each charge's lowest shape and spin was searched for, and charged cells are corrected to a lone defect. HSE06, r²SCAN+rVV10 and rev-vdW-DF2 are relaxed on their own lattices. The screened hybrid, whose exact exchange follows the sheet's screening, is a single point on HSE06's structure. X_Y is X on a site of Y, v a vacancy, ad an adatom and i an interstitial. The levels missed their lab check, by about 15% of the gap against 12 that were measured on substrates, and ordered those no better than chance. HSE06's type of doping was right in 24 of 26 cases. No formation energy was checked against a measurement."], "members": [{"member": "Mo_W in WS₂", "note": "No such level was found in or near the gap."}, {"member": "Mo_W in WSe₂", "note": "No such level was found in or near the gap."}, {"member": "Mo_B in h-BN", "note": "HSE06's gap is 5.67 eV.", "HSE06": -2.05, "screened hybrid": -1.99, "r²SCAN+rVV10": -2.2, "rev-vdW-DF2": -1.76}, {"member": "Mo_In in InSe", "note": "HSE06's gap is 2.27 eV.", "HSE06": -0.25, "screened hybrid": -0.28, "r²SCAN+rVV10": -0.2, "rev-vdW-DF2": 0.11}, {"member": "Mo_Hf in HfS₂", "note": "HSE06's gap is 2.18 eV.", "HSE06": -0.76, "screened hybrid": -0.77, "r²SCAN+rVV10": -0.67, "rev-vdW-DF2": -0.44}, {"member": "Mo_Zr in ZrS₂", "note": "HSE06's gap is 2.05 eV.", "HSE06": -0.52, "screened hybrid": -0.53, "r²SCAN+rVV10": -0.44, "rev-vdW-DF2": -0.25}, {"member": "Mo_Hf in HfSe₂", "note": "No such level was found in or near the gap."}, {"member": "Mo_Zr in ZrSe₂", "note": "HSE06's gap is 1.21 eV. The defect overlaps its images, so this value depends on the cell's size. In r²SCAN+rVV10 it moves by -0.13 eV from Γ to the zone's boundary.", "HSE06": -0.64, "screened hybrid": -0.62, "r²SCAN+rVV10": -0.52, "rev-vdW-DF2": -0.29}, {"member": "Mo_Pt in PtSe₂", "note": "HSE06's gap is 1.98 eV.", "HSE06": -0.61, "screened hybrid": -0.5, "r²SCAN+rVV10": -0.44, "rev-vdW-DF2": -0.19}, {"member": "Mo_Pt in PtS₂", "note": "HSE06's gap is 2.69 eV.", "HSE06": -0.62, "screened hybrid": -0.54, "r²SCAN+rVV10": -0.45, "rev-vdW-DF2": -0.23}, {"member": "Mo_Sn in SnS₂", "note": "HSE06's gap is 2.52 eV.", "HSE06": -0.59, "screened hybrid": -0.65, "r²SCAN+rVV10": -0.55, "rev-vdW-DF2": -0.28}, {"member": "Mo_Sn in SnSe₂", "note": "HSE06's gap is 1.52 eV. At the charge +1, r²SCAN+rVV10 has another shape or spin than HSE06, and rev-vdW-DF2 starts from that.", "HSE06": -0.38, "screened hybrid": -0.56, "r²SCAN+rVV10": -0.43, "rev-vdW-DF2": -0.23}, {"member": "Mo_Pd in PdSe₂", "note": "HSE06's gap is 2.21 eV. At the charge +1, r²SCAN+rVV10 has another shape or spin than HSE06, and rev-vdW-DF2 starts from that.", "HSE06": -1.13, "screened hybrid": -1.06, "r²SCAN+rVV10": -0.69, "rev-vdW-DF2": -0.08}, {"member": "Mo_Ga in GaSe", "note": "HSE06's gap is 2.85 eV.", "HSE06": -0.61, "screened hybrid": -0.65, "r²SCAN+rVV10": -0.59, "rev-vdW-DF2": -0.21}, {"member": "Mo_Ga in GaS", "note": "HSE06's gap is 3.24 eV.", "HSE06": -0.63, "screened hybrid": -0.69, "r²SCAN+rVV10": -0.58, "rev-vdW-DF2": -0.4}, {"member": "Mo_Si in MoSi₂N₄", "note": "HSE06's gap is 2.28 eV.", "HSE06": -0.99, "screened hybrid": -1.03, "r²SCAN+rVV10": -1.01, "rev-vdW-DF2": -0.8}, {"member": "Mo_W in WSi₂N₄", "note": "No such level was found in or near the gap."}, {"member": "Mo_W in WSSe", "note": "No such level was found in or near the gap."}, {"member": "Mo_W in WTe₂", "note": "No such level was found in or near the gap."}, {"member": "Mo_Pd in PdS₂", "note": "HSE06's gap is 2.19 eV. At the charge +1, r²SCAN+rVV10 has another shape or spin than HSE06, and rev-vdW-DF2 starts from that. At the charge 0, r²SCAN+rVV10 has another shape or spin than HSE06, and rev-vdW-DF2 starts from that.", "HSE06": -1.05, "screened hybrid": -0.96, "r²SCAN+rVV10": -0.74, "rev-vdW-DF2": -0.81}, {"member": "Mo_Zr in ZrNCl", "note": "HSE06's gap is 2.89 eV.", "HSE06": 0.15, "screened hybrid": 0.09, "r²SCAN+rVV10": 0.09, "rev-vdW-DF2": 0.24}, {"member": "Mo_Ti in TiS₃", "note": "HSE06's gap is 1.09 eV.", "HSE06": -0.1, "screened hybrid": -0.09, "r²SCAN+rVV10": -0.14, "rev-vdW-DF2": -0.31}], "agreement": {"margin": 0.1, "all methods": {"on_each_member's_sign": {"agree": 12, "disagree": 1, "too_close_to_tell": 3}, "on_each_pair's_order": {"agree": 69, "disagree": 13, "too_close_to_tell": 38}}, "screened hybrid against HSE06": {"on_each_member's_sign": {"agree": 14, "disagree": 0, "too_close_to_tell": 2}, "on_each_pair's_order": {"agree": 90, "disagree": 0, "too_close_to_tell": 30}, "mean_difference": -0.00313, "mean_absolute_difference_as_percent_of_the_mean_size": 8.4, "mean_absolute_difference_in_changes_between_members_as_percent_of_their_mean_size": 16.2}, "r²SCAN+rVV10 against HSE06": {"on_each_member's_sign": {"agree": 14, "disagree": 0, "too_close_to_tell": 2}, "on_each_pair's_order": {"agree": 87, "disagree": 1, "too_close_to_tell": 32}, "mean_difference": 0.0762, "mean_absolute_difference_as_percent_of_the_mean_size": 16.8, "mean_absolute_difference_in_changes_between_members_as_percent_of_their_mean_size": 31.0}, "rev-vdW-DF2 against HSE06": {"on_each_member's_sign": {"agree": 13, "disagree": 1, "too_close_to_tell": 2}, "on_each_pair's_order": {"agree": 71, "disagree": 13, "too_close_to_tell": 36}, "mean_difference": 0.303, "mean_absolute_difference_as_percent_of_the_mean_size": 47.6, "mean_absolute_difference_in_changes_between_members_as_percent_of_their_mean_size": 46.9}}}, {"quantity": "the (0/-1) level, in eV above the middle of each method's own gap", "methods_and_checks": ["Plane-wave DFT, of single defects or pairs in free-standing monolayers, in cells of 72 to 252 sites at Γ, with no spin–orbit coupling. Each charge's lowest shape and spin was searched for, and charged cells are corrected to a lone defect. HSE06, r²SCAN+rVV10 and rev-vdW-DF2 are relaxed on their own lattices. The screened hybrid, whose exact exchange follows the sheet's screening, is a single point on HSE06's structure. X_Y is X on a site of Y, v a vacancy, ad an adatom and i an interstitial. The levels missed their lab check, by about 15% of the gap against 12 that were measured on substrates, and ordered those no better than chance. HSE06's type of doping was right in 24 of 26 cases. No formation energy was checked against a measurement."], "members": [{"member": "Mo_W in WS₂", "note": "No such level was found in or near the gap."}, {"member": "Mo_W in WSe₂", "note": "HSE06's gap is 2.08 eV.", "HSE06": 1.26, "screened hybrid": 1.27}, {"member": "Mo_B in h-BN", "note": "HSE06's gap is 5.67 eV. In HSE06, the screened hybrid, r²SCAN+rVV10, rev-vdW-DF2 and r²SCAN+rVV10 with spin–orbit coupling electrons reach far into the cell's vacuum, so that state may not be bound.", "HSE06": 2.34, "screened hybrid": 2.47, "r²SCAN+rVV10": 1.99, "rev-vdW-DF2": 2.18}, {"member": "Mo_In in InSe", "note": "HSE06's gap is 2.27 eV.", "HSE06": 0.9, "screened hybrid": 0.9, "r²SCAN+rVV10": 0.93}, {"member": "Mo_Hf in HfS₂", "note": "HSE06's gap is 2.18 eV.", "HSE06": -0.11, "screened hybrid": -0.15, "r²SCAN+rVV10": -0.09, "rev-vdW-DF2": 0.04}, {"member": "Mo_Zr in ZrS₂", "note": "HSE06's gap is 2.05 eV.", "HSE06": 0.02, "screened hybrid": -0.02, "r²SCAN+rVV10": 0.05, "rev-vdW-DF2": 0.15}, {"member": "Mo_Hf in HfSe₂", "note": "HSE06's gap is 1.36 eV. A carrier spreads over the cell, so this is a shallow, band-like level whose depth is mostly set by the cell's size, above all in the screened hybrid. In r²SCAN+rVV10 it moves by -0.03 eV from Γ to the zone's boundary. At the charge 0, r²SCAN+rVV10 has another shape or spin than HSE06, and rev-vdW-DF2 starts from that.", "HSE06": -0.48, "screened hybrid": -0.49, "r²SCAN+rVV10": -0.31, "rev-vdW-DF2": -0.12}, {"member": "Mo_Zr in ZrSe₂", "note": "HSE06's gap is 1.21 eV.", "HSE06": -0.31, "screened hybrid": -0.31, "r²SCAN+rVV10": -0.23, "rev-vdW-DF2": -0.06}, {"member": "Mo_Pt in PtSe₂", "note": "HSE06's gap is 1.98 eV.", "HSE06": 0.21, "screened hybrid": 0.31, "r²SCAN+rVV10": 0.37, "rev-vdW-DF2": 0.58}, {"member": "Mo_Pt in PtS₂", "note": "HSE06's gap is 2.69 eV.", "HSE06": 0.41, "screened hybrid": 0.46, "r²SCAN+rVV10": 0.53, "rev-vdW-DF2": 0.7}, {"member": "Mo_Sn in SnS₂", "note": "HSE06's gap is 2.52 eV.", "HSE06": 0.21, "screened hybrid": 0.19, "r²SCAN+rVV10": 0.3, "rev-vdW-DF2": 0.55}, {"member": "Mo_Sn in SnSe₂", "note": "HSE06's gap is 1.52 eV.", "HSE06": 0.05, "screened hybrid": 0.06, "r²SCAN+rVV10": 0.16, "rev-vdW-DF2": 0.5}, {"member": "Mo_Pd in PdSe₂", "note": "HSE06's gap is 2.21 eV. At the charge -1, r²SCAN+rVV10 has another shape or spin than HSE06, and rev-vdW-DF2 starts from that.", "HSE06": 1.08, "screened hybrid": 1.0, "r²SCAN+rVV10": 0.57, "rev-vdW-DF2": 0.0}, {"member": "Mo_Ga in GaSe", "note": "HSE06's gap is 2.85 eV.", "HSE06": 0.58, "screened hybrid": 0.58, "r²SCAN+rVV10": 0.59, "rev-vdW-DF2": 0.87}, {"member": "Mo_Ga in GaS", "note": "HSE06's gap is 3.24 eV.", "HSE06": 0.68, "screened hybrid": 0.68, "r²SCAN+rVV10": 0.7, "rev-vdW-DF2": 0.79}, {"member": "Mo_Si in MoSi₂N₄", "note": "HSE06's gap is 2.28 eV.", "HSE06": 1.13, "screened hybrid": 1.1, "r²SCAN+rVV10": 1.03, "rev-vdW-DF2": 1.03}, {"member": "Mo_W in WSi₂N₄", "note": "No such level was found in or near the gap."}, {"member": "Mo_W in WSSe", "note": "HSE06's gap is 2.24 eV.", "HSE06": 1.39, "screened hybrid": 1.37}, {"member": "Mo_W in WTe₂", "note": "No such level was found in or near the gap."}, {"member": "Mo_Pd in PdS₂", "note": "HSE06's gap is 2.19 eV. At the charge 0, r²SCAN+rVV10 has another shape or spin than HSE06, and rev-vdW-DF2 starts from that. At the charge -1, r²SCAN+rVV10 has another shape or spin than HSE06, and rev-vdW-DF2 starts from that.", "HSE06": 1.2, "screened hybrid": 1.12, "r²SCAN+rVV10": 0.63, "rev-vdW-DF2": 0.68}, {"member": "Mo_Zr in ZrNCl", "note": "HSE06's gap is 2.89 eV. At the charge -1 the carrier is lower when spread over the cell in HSE06 and r²SCAN+rVV10, where a higher state that holds it is counted.", "HSE06": 2.01, "screened hybrid": 1.96, "r²SCAN+rVV10": 1.94}, {"member": "Mo_Ti in TiS₃", "note": "No such level was found in or near the gap."}], "agreement": {"margin": 0.1, "all methods": {"on_each_member's_sign": {"agree": 13, "disagree": 0, "too_close_to_tell": 5}, "on_each_pair's_order": {"agree": 122, "disagree": 11, "too_close_to_tell": 20}}, "screened hybrid against HSE06": {"on_each_member's_sign": {"agree": 16, "disagree": 0, "too_close_to_tell": 2}, "on_each_pair's_order": {"agree": 145, "disagree": 0, "too_close_to_tell": 8}, "mean_difference": -0.00389, "mean_absolute_difference_as_percent_of_the_mean_size": 4.7, "mean_absolute_difference_in_changes_between_members_as_percent_of_their_mean_size": 6.5}, "r²SCAN+rVV10 against HSE06": {"on_each_member's_sign": {"agree": 13, "disagree": 0, "too_close_to_tell": 3}, "on_each_pair's_order": {"agree": 102, "disagree": 3, "too_close_to_tell": 15}, "mean_difference": -0.0475, "mean_absolute_difference_as_percent_of_the_mean_size": 20.8, "mean_absolute_difference_in_changes_between_members_as_percent_of_their_mean_size": 26.0}, "rev-vdW-DF2 against HSE06": {"on_each_member's_sign": {"agree": 9, "disagree": 0, "too_close_to_tell": 5}, "on_each_pair's_order": {"agree": 68, "disagree": 9, "too_close_to_tell": 14}, "mean_difference": 0.0629, "mean_absolute_difference_as_percent_of_the_mean_size": 52.2, "mean_absolute_difference_in_changes_between_members_as_percent_of_their_mean_size": 51.0}}}]}